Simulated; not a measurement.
{"formula": "MgTiNi2Bi2", "space_group": "I-42d", "property": "relaxed structure and formation energy", "method": {"name": "r²SCAN", "program": "dft", "known_error": "On compounds other than oxides and halides in our tests, it missed measured formation enthalpies by 0.06 eV per atom and volumes by 1.6% on average. Its competing phases and elements may have used one too. Put on one zero, their energies agreed within 0.13 meV per atom in nine of ten, but about one magnetic run in fifty ended in another state."}, "notes": ["A learned potential took the relaxation's first steps, and DFT finished it. No distortion of lower symmetry was looked for, except any that an order of spins or orbitals brings, so the crystal may be unstable against one.", "The values with spin–orbit coupling rest on a further run, with no atom moved. All the others leave it out. In our tests on four compounds of Pb, formation energies lay 0.12 eV per atom below measured enthalpies on average without the coupling, and 0.03 below with it.", "The hull is built from a list of measured and predicted phases of these elements, in the same method. Most of those were relaxed by a learned potential and then loosely by DFT, which in a few left the potential's cell as it was.", "In our tests the cohesive energies of 22 transition metals missed by 0.4 eV per atom on average, and a compound carries its elements' errors in proportion.", "Without spin–orbit coupling, which lowers free atoms of Tl, Pb, Bi and Po, the cohesive energy is too high.", "Our list of phases has no other structure of this formula, so none was compared.", "Without spin–orbit coupling, the gap in r²SCAN of a compound of Pb, Bi or Po can be far wider than the real one, as it is in PbTe and Bi₂Te₃."], "caution": "Some of these results are doubtful; see the notes after them.", "structure": {"cell": {"a": 6.1, "c": 12.234}, "sites": [["Mg", "4a", 0, 0, 0], ["Ti", "4b", 0, 0, 0.5], ["Ni", "8d", 0.272, 0.25, 0.125], ["Bi", "8c", 0, 0, 0.2455]], "relaxed_in": "r²SCAN", "before_relaxation": {"source": "a calculated one from the Open Quantum Materials Database", "space_group": "I-42d", "cell": {"a": 6.146, "c": 12.344}, "sites": [["Mg", "4a", 0, 0, 0], ["Ti", "4b", 0, 0, 0.5], ["Ni", "8d", 0.2711, 0.25, 0.125], ["Bi", "8c", 0, 0, 0.2456]]}}, "values": {"formation_energy_eV_per_atom": -0.324, "energy_above_hull_meV_per_atom": 0, "cohesive_energy_eV_per_atom": 3.7, "band_gap_eV": 0.37, "gap_is_direct": false, "least_direct_gap_eV": 0.4, "density_g_per_cm3": 8.86, "volume_Å3_per_atom": 18.97, "magnetic_order": "none", "formation_energy_with_spin_orbit_eV_per_atom": -0.28, "band_gap_with_spin_orbit_eV": 0.37, "least_direct_gap_with_spin_orbit_eV": 0.39, "dimensions_of_bonding": 3, "is_polar": false, "nearest_neighbours_Å": {"Ti–Ni": 2.57, "Ni–Bi": 2.6, "Mg–Ni": 2.72}, "neighbours": {"Mg": "4 Ni at 2.72 Å and 6 Bi (2 at 3.00 and 4 at 3.05 Å)", "Ti": "4 Ni at 2.57 Å and 6 Bi (4 at 3.05 and 2 at 3.11 Å)", "Ni": "2 Ti at 2.57 Å, 4 Bi (2 at 2.60 and 2 at 2.69 Å) and 2 Mg at 2.72 Å", "Bi": "4 Ni (2 at 2.60 and 2 at 2.69 Å), 3 Mg (1 at 3.00 and 2 at 3.05 Å) and 3 Ti (2 at 3.05 and 1 at 3.11 Å)"}, "lowest_mixture_of_other_formulas": [{"formula": "TiNi3", "space_group": "P6_3/mmc", "share_of_atoms": 0.444, "formation_energy_eV_per_atom": -0.465, "structure_is_from": "the Materials Project"}, {"formula": "Mg3Bi2", "space_group": "Ia-3", "share_of_atoms": 0.278, "formation_energy_eV_per_atom": -0.324, "structure_is_from": "the Materials Project"}, {"formula": "TiBi2", "space_group": "I4/mcm", "share_of_atoms": 0.167, "formation_energy_eV_per_atom": -0.164, "structure_is_by_analogy": true}, {"formula": "Bi", "share_of_atoms": 0.111}], "energy_above_that_mixture_meV_per_atom": 0}, "notes_on_the_results": {"notes": ["With a gap as narrow as this crystal's, r²SCAN can put the wrong valley lowest, as it does in Ge.", "The formation energy is relative to hcp Mg, ω-Ti (lower in r²SCAN than its usual form), ferromagnetic fcc Ni and rhombohedral Bi.", "No moments survive from a start with parallel spins.", "The band gap is indirect, from Γ to a point near k = (0, 0, 0.67). The least direct gap lies at Γ. Here k is in the reciprocal axes of the conventional cell.", "Spin–orbit coupling changes the gap little, and narrows the direct gaps little on average, so the bands are taken not to be inverted by it."]}, "run_times": {"relaxation_and_ground_state": ["The learned potential PET-OMat, first guess at the structure, which DFT may not use (12 atoms): 11 s on 4 vCPUs (AMD EPYC).", "r²SCAN single point, 6 runs (12 atoms): from 10 s (75 k-points, light settings) to 20 s (200 k-points) on 4 vCPUs (AMD EPYC), summing to 97 s.", "r²SCAN relaxation (12 atoms, 75 k-points, 5 steps): 26 s on 4 vCPUs (AMD EPYC).", "r²SCAN single point with band energies (12 atoms, 5×5×5 k-mesh, bands at 71 k-points): 15 s on 16 vCPUs (AMD EPYC).", "r²SCAN single point with band energies (12 atoms, 5×5×5 k-mesh, bands at 9 k-points): 12 s on 4 vCPUs (AMD EPYC).", "r²SCAN+SOC single point with band energies, 2 runs (12 atoms, 75 k-points): 22 s (bands at 11 k-points) and 23 s (with a search for the band edges over many further k-points) on 16 vCPUs (AMD EPYC).", "Together these used 26 vCPU-minutes."]}}